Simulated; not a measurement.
{"formula": "PbCu6O2(SeO3)2Cl5", "space_group": "C2/m", "property": "refractive index and optical absorption", "method": {"name": "r²SCAN+rVV10 by independent particles, moved to HSE06's gap, without excitons, local fields, phonons or spin–orbit coupling", "program": "dft", "known_error": "We have no test on magnets, and in our tests on 54 other crystals with direct gaps over 1.2 eV, it missed the refractive index measured below the gap by 3% on average."}, "notes": ["The onsets share the error of HSE06's gap. In our tests on nine magnetic oxides of copper, HSE06's gap was always wider than the measured one, by 1.4 eV on average.", "The remaining notes are on the crystal's structure and ground state.", "r²SCAN binds monovalent Cu in oxides too weakly against divalent Cu and the metal, by about 0.1 eV for each Cu atom in our test against measurement. So it makes Cu₂O unstable against CuO and Cu, though the real one is stable. r²SCAN binds monovalent Cu in halides too weakly against divalent Cu and the metal, by 0.3 to 0.5 eV for each Cu atom in our tests against measurement. So it makes the real CuCl, CuBr and CuI unstable, and halides with less Cu too stable.", "Without a U, the gap in r²SCAN+rVV10 of a compound with moments on an open d shell can be several times too narrow.", "r²SCAN+rVV10 can choose the wrong magnetic order, or give one to a crystal that really has none."], "caution": "Some of these results are doubtful; see the notes after them.", "values": {"refractive_index_at_long_wavelengths": 2.02, "electronic_permittivity": 4.08, "refractive_index_at_589_nm": 2.14, "refractive_index_at_589_nm_by_polarisation": {"along b": 2.03, "at 45° from a": 2.13, "at 16° from c": 2.25}, "birefringence_at_long_wavelengths": 0.154, "birefringence_at_589_nm": 0.228, "abbe_number": null, "onset_of_direct_absorption_at_1_per_μm_eV": 2.44, "onset_above_band_gap_eV": 0.07, "onset_of_direct_absorption_at_10_per_μm_eV": 3.1, "direct_absorption_at_589_nm_per_μm": 0, "efficiency_of_an_ideal_solar_cell_0.5_μm_thick_by_direct_absorption_percent": 12.6}, "structure": {"cell": {"a": 18.282, "b": 6.058, "c": 15.342, "beta": 119.24}, "sites": [["Pb", "4i", 0.2079, 0, 0.3611], ["Cu", "2a", 0, 0, 0], ["Cu", "2d", 0, 0.5, 0.5], ["Cu", "4i", 0.0681, 0, 0.4652], ["Cu", "4i", 0.3478, 0, 0.1634], ["Cu", "4i", 0.4391, 0, 0.0448], ["Cu", "8j", 0.0136, 0.2463, 0.2568], ["Se", "4i", 0.1302, 0, 0.7094], ["Se", "4i", 0.3556, 0, 0.7994], ["Cl", "4i", 0.0638, 0, 0.9185], ["Cl", "4i", 0.2122, 0, 0.5595], ["Cl", "4i", 0.234, 0, 0.1811], ["Cl", "4i", 0.3005, 0, 0.9915], ["Cl", "4i", 0.413, 0, 0.5522], ["O", "4i", 0.0544, 0, 0.5839], ["O", "4i", 0.0686, 0, 0.342], ["O", "4i", 0.4397, 0, 0.9183], ["O", "4i", 0.4589, 0, 0.1775], ["O", "8j", 0.0948, 0.2203, 0.746], ["O", "8j", 0.1176, 0.2836, 0.2506]], "relaxed_in": "r²SCAN+rVV10", "starting_structure": "a measured one from the Crystallography Open Database"}, "ground_state": {"method": "r²SCAN+rVV10", "program": "dft", "energy_above_hull_meV_per_atom": 16, "magnetic_order": "antiferromagnetic"}, "notes_on_the_results": {"notes": ["Every transition is moved up by 2.00 eV, which makes the least direct gap 2.44 eV, as in HSE06. The band gap in HSE06 is 2.37 eV, and without phonons nothing is absorbed between the two.", "The transition across r²SCAN+rVV10's least direct gap, at Γ, is forbidden or nearly so: its Kane energy 2|p|²/m is under 0.01 eV. No transition at that point up to 3.0 eV higher has a mean Kane energy of 1 eV.", "Some polarisation reaches 1 per μm at 2.44 eV, and at 2.66 eV all of them do, a spread of 0.22 eV. The first polarisation lies at 12° from c and the last along b, 90° apart.", "Up to 9 eV, the mean ε₂, smoothed by 0.1 eV, has peaks of 0.67 at 2.6 eV, 2.0 at 3.6 eV, 1.6 at 4.9 eV and 4.2 at 8.3 eV.", "The mean index rises by 0.1246 from 656 to 486 nm, for an Abbe number of 9.1, which doesn't count, since the crystal absorbs at or near those wavelengths.", "Sunlight (AM1.5G) offers 7.9 mA/cm² above the band gap of 2.37 eV, of which a film 500 nm thick on a mirror, with no reflection at its front, absorbs 6.6 by direct transitions. With only the radiative loss of a perfect absorber with that gap, a film's efficiency would be 12.6%. That is as uncertain as the absorption near the edge.", "The shift exceeds the gap that it corrects, so the strength of the absorption near the edge is uncertain. Where that absorption is strong, the index is uncertain too, even at long wavelengths. In a magnet one shift for all transitions is crude, and those within an ion's own shell, which colour many such crystals, are missing. Local fields, which are strong in a molecule or a molecular ion, would lower the index most along its bonds, and can halve the birefringence. If p, d or f levels of Pb form a band edge, spin–orbit coupling mixes them, which can brighten a weak or forbidden transition, though not one that parity forbids, and can shrink the spread between polarisations.", "The remaining notes are on the crystal's structure and ground state.", "The ground state's band edges weren't searched for again with spin–orbit coupling, so its gap with that may be too wide."]}, "run_times": {"this_property": ["HSE06 single point with band energies (44 atoms, 12 k-points, bands at 4 k-points, spin-polarised): 4.0 min on 32 vCPUs (Intel Xeon).", "r²SCAN+rVV10 single point with independent-particle optics (44 atoms, 72 k-points, 36-point k-mesh for the optics, 392 bands, k·p interpolation between the k-points, spin-polarised): 4.4 min on 16 vCPUs (AMD EPYC).", "r²SCAN+rVV10 single point with independent-particle optics (44 atoms, 72 k-points, 1 k-point for the optics, 52 empty bands, spin-polarised): 7.1 min on 16 vCPUs (Intel Xeon).", "Together these used 5.2 vCPU-hours."]}}